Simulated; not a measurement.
{"formula": "Na3La3ZrTe8", "space_group": "R-3m", "property": "Bader charges", "method": {"name": "r²SCAN+rVV10, with Bader's analysis of the density", "program": "our DFT code", "known_error": "In our tests on over 100 crystals, our DFT code's and VASP's mean charges of an element differed by 0.01 e in the median, and by about 0.3 e at most, in perchlorates, where our DFT code's match a calculation with all the electrons."}, "notes": ["Sites are numbered by element in the order of the structure's list, and are given only where an element's atoms differ by 0.05 e or more.", "A Bader charge is not an oxidation state: in a salt it's usually smaller, and in an alloy it also counts how the atoms share the space.", "Our own script averages the atoms' charges, and gives any maximum of the density on a bond between two like atoms of a non-metal or metalloid to those atoms.", "The values leave out spin–orbit coupling.", "The remaining notes are on the crystal's structure and ground state.", "The gap in r²SCAN+rVV10 is typically 20 to 30% too narrow, by our tests.", "With spin–orbit coupling a gap in r²SCAN+rVV10 is usually too narrow, so it needn't be nearer the real one than the gap without."], "values": {"mean_charges_e": {"Na": 0.85, "La": 1.74, "Zr": 1.88, "Te": -1.21}, "charges_of_unlike_sites_e": {"Te1": -1.29, "Te2": -1.18}, "mean_basin_volumes_Å3": {"Na": 10.1, "La": 23.6, "Zr": 15.6, "Te": 50.4}}, "structure": {"cell": {"a": 9.051, "c": 22.249}, "sites": [["Na", "9d", 0.5, 0, 0.5], ["La", "9e", 0.5, 0, 0], ["Zr", "3a", 0, 0, 0], ["Te", "6c", 0, 0, 0.2502], ["Te", "18h", 0.154, 0.846, 0.0773]], "relaxed_in": "r²SCAN+rVV10", "starting_structure": "a calculated one from the Alexandria database"}, "ground_state": {"method": "r²SCAN+rVV10", "program": "our DFT code", "energy_above_hull_meV_per_atom": 36, "magnetic_order": "none"}, "run_times": {"this_property": ["Our DFT code, r²SCAN+rVV10 single point with Bader charges (15 atoms, 4×4×4 k-mesh): 67 s on 4 vCPUs (Intel Xeon)."]}}